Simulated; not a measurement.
{"reaction": "[Zn(SH)2]2 → 2 Zn(SH)2", "what": "Splitting the dimer of bis(sulfanyl)zinc, in the gas", "ligands": {"SH": "sulfanyl"}, "about": "Each species is calculated as one uncharged molecule in vacuum, in its lowest form found, whatever its form in a real solid, liquid or vapour. Molecules are chosen to fill series, and some have never been made.", "series": ["Splitting the dimer of Zn(SH)Z, in the gas", "Splitting the dimer of ZnZ2, in the gas"], "method": {"program": "The DFT code, in Gaussian basis sets, with all electrons and scalar relativity (X2C).", "structures": "Shapes, conformers and spins were searched with the learned potential OrbMol-v2. The lowest few of each spin were then relaxed in PBE0-D3(BJ), which also gave the harmonic vibrations. That used x2c-TZVPPall on C and H, and the energies' basis on other atoms.", "energies": "Single points on those structures, each with a search for lower electronic states, in x2c-TZVPPall (quadruple zeta from K on) with added diffuse functions, and with no counterpoise correction. Open shells are unrestricted, and so is a singlet where that lowers it. Each species has the spin that is lowest in ωB97M-V, which is the main method. ωB97M(2) is a double hybrid.", "CCSD(T)": "On restricted Hartree–Fock orbitals, in x2c-TZVPPall, plus MP2's change on going to x2c-QZVPPall with added diffuse functions. Hf to Hg instead have cc-pwCVTZ-PP and cc-pwCVQZ-PP, with core potentials. The valence is correlated, with any shells just under it, and the rest is frozen. It isn't extrapolated to a complete basis.", "thermal_terms": "An ideal gas at 1 bar, of rigid rotors with PBE0-D3(BJ)'s unscaled harmonic vibrations. The entropy of modes under about 100 cm⁻¹ is damped by Grimme's formula. Only one conformer counts, so entropies and free energies of floppy molecules are rough. All the methods share these terms, and the spin–orbit shift.", "charges_and_bond_orders": "Intrinsic charges and spin populations come from the DFT code's own form of intrinsic atomic orbitals, and bond orders are Wiberg–Mayer indices in similar orbitals.", "spin_orbit_coupling": "Only degenerate radicals' first-order lowering is counted, from their PBE0 orbitals, or for a free atom from the DFT code's built-in PBE atom."}, "check_against_measurements": "This reaction counts as unchecked, as the check had too few cases like it. On 20 measured enthalpies of splitting dimers (halides of Li, Na, K, Al, Ga, In, Sn and Fe, and Al2Me6), ωB97M-V is off by a mean of 5 kJ/mol (3.1%), and passes the marks that were set beforehand.", "check_of_the_search": "Of 139 random reactions that were searched again, with 2.5 times the effort and other random starts, 0 of 263 species and 2 of 32 saddles came out over 4 kJ/mol lower. The largest fall in a barrier was 41 kJ/mol (13%). The reaction enthalpies moved by a mean of 0.1 kJ/mol (0.04%). That leaves out 1 whose repeat hadn't ended.", "products_less_reactants": {"enthalpy_at_298_K_kJ_per_mol": {"ωB97M-V": 98.4, "PBE0-D3(BJ)": 107.0, "r²SCAN-D4": 105.9, "ωB97M(2)": 101.5, "CCSD(T)": 103.0}, "agreement": "The 5 values agree on its sign. They span 9 kJ/mol, or 9% of ωB97M-V's.", "its_parts_kJ_per_mol": {"ωB97M-V electronic energy": 104.5, "spin–orbit shift": 0.0, "PBE0-D3(BJ) zero-point energy": -6.9, "heating to 298 K": 0.8}, "PBE0-D3(BJ)_entropy_at_298_K_J_per_mol_K": 177, "ωB97M-V_Gibbs_energy_at_1_bar_kJ_per_mol": {"298 K": 46, "500 K": 9, "700 K": -28}, "D3(BJ)_dispersion's_part_of_PBE0's_value_kJ_per_mol": 17.5}, "ceilings_on_the_rate": {"method": "A rough ceiling, as no path was searched: the equilibrium constant, times the rate at which the two products would rejoin if every collision of hard spheres 5 Å across did so, and at most kT/h. A barrier to rejoining, a change of spin or the need to line up makes the real rate lower, perhaps by powers of ten. It's the forward rate alone, in the high-pressure limit, so a small molecule at a reactor's pressure can be far slower, and a surface far faster. The rates aren't checked against measurements, and an error of 10 kJ/mol changes one 8-fold at 300 °C. The methods share their entropies, whose error can be tenfold too, and isn't in the spread.", "200 °C": {"log10_of_the_rate_per_s": {"ωB97M-V": 7.9, "PBE0-D3(BJ)": 6.9, "r²SCAN-D4": 7.1, "ωB97M(2)": 7.5, "CCSD(T)": 7.4}, "spread_across_methods_in_powers_of_ten": 0.9, "in_ωB97M-V": {"set_by": "the products' parting", "ΔH_kJ_per_mol": 96, "log10_of_the_prefactor_of_exp(−ΔH/RT)_per_s": 18.5}}, "300 °C": {"log10_of_the_rate_per_s": {"ωB97M-V": 9.8, "PBE0-D3(BJ)": 9.0, "r²SCAN-D4": 9.1, "ωB97M(2)": 9.5, "CCSD(T)": 9.3}, "spread_across_methods_in_powers_of_ten": 0.8, "in_ωB97M-V": {"set_by": "the products' parting", "ΔH_kJ_per_mol": 94, "log10_of_the_prefactor_of_exp(−ΔH/RT)_per_s": 18.4}}, "400 °C": {"log10_of_the_rate_per_s": {"ωB97M-V": 11.1, "PBE0-D3(BJ)": 10.4, "r²SCAN-D4": 10.5, "ωB97M(2)": 10.8, "CCSD(T)": 10.7}, "spread_across_methods_in_powers_of_ten": 0.7, "in_ωB97M-V": {"set_by": "the products' parting", "ΔH_kJ_per_mol": 93, "log10_of_the_prefactor_of_exp(−ΔH/RT)_per_s": 18.3}}}, "species": [{"species": "[Zn(SH)2]2", "name": "bis(sulfanyl)zinc dimer", "formula": "H4S4Zn2", "spin": "singlet", "starts_relaxed": {"by the learned potential": 56, "by DFT, until clearly higher": 4}, "in_PBE0-D3(BJ)": {"bonds_to_the_centre": [{"ligand": "SH", "count": 2, "distances_Å": {"Zn–S": 2.166}, "bond_order": 0.58, "relaxed_force_constant_N_per_m": 203, "ligand's_intrinsic_charge_e": -0.63}, {"ligand": "SH", "count": 2, "binds": "bridging", "distances_Å": {"Zn–S": [2.345, 2.351]}, "sum_of_those_bonds'_orders": 0.62, "ligand's_intrinsic_charge_e": -0.61}], "angles_degrees": {"S–Zn–S": [94, 131, 135]}, "distance_between_the_centres_Å": 2.992, "bond_order_between_the_centres": 0.0, "centre's_charge_e": {"intrinsic": 1.25, "Bader": 0.91}, "dipole_moment_D": 0.44, "highest_filled_level_eV": -7.26, "orbital_gap_eV": 5.87, "zero_point_energy_kJ_per_mol": 101.0, "entropy_at_298_K_J_per_mol_K": 462, "strongest_harmonic_infrared_bands_[cm⁻¹,km/mol]": [[241, 21], [282, 54], [401, 86], [554, 22], [2708, 18]], "atoms_Å": "Zn 0.000 0.000 0.000; S -1.969 -0.002 0.902; H -1.506 -0.177 2.150; S 0.664 0.186 -2.247; H -0.114 -0.779 -2.764; Zn 2.378 -1.167 -1.391; S 3.629 -2.738 -2.204; H 3.147 -2.613 -3.451; S 2.178 -0.344 0.803; H 1.976 -1.513 1.433"}}, {"species": "Zn(SH)2", "name": "bis(sulfanyl)zinc", "formula": "H2S2Zn", "spin": "singlet", "starts_relaxed": {"by the learned potential": 32, "by DFT, until clearly higher": 5}, "in_PBE0-D3(BJ)": {"bonds_to_the_centre": [{"ligand": "SH", "count": 2, "distances_Å": {"Zn–S": 2.144}, "bond_order": 0.58, "relaxed_force_constant_N_per_m": 220, "ligand's_intrinsic_charge_e": -0.6}], "angles_degrees": {"S–Zn–S": [179]}, "centre's_charge_e": {"intrinsic": 1.21, "Bader": 0.87}, "dipole_moment_D": 0.92, "highest_filled_level_eV": -7.58, "orbital_gap_eV": 6.44, "zero_point_energy_kJ_per_mol": 47.1, "entropy_at_298_K_J_per_mol_K": 320, "strongest_harmonic_infrared_bands_[cm⁻¹,km/mol]": [[101, 14], [150, 10], [475, 52], [653, 5], [2699, 4]], "atoms_Å": "Zn 0.000 0.000 0.000; S 0.984 -0.625 -1.799; H 1.477 0.603 -2.040; S -1.027 0.599 1.785; H 0.028 0.320 2.569"}}], "notes_on_the_results": {"remarks": ["The dimer is bridged by 2 SH."]}, "run_times": ["search over shapes, conformers and spins, with the learned potential OrbMol-v2, 2 runs (5 to 10 atoms): 22 to 75 s each on 4 vCPUs (AMD EPYC).", "PBE0-D3(BJ) relaxations and vibrations, in the DFT code (10 atoms): 417 s on 8 vCPUs (AMD EPYC).", "single points in four functionals, with PBE0's charges and bond orders, in the DFT code (10 atoms): 116 s on 8 vCPUs (AMD EPYC).", "PBE0-D3(BJ) relaxations and vibrations, in the DFT code (5 atoms): 199 s on 4 vCPUs (AMD EPYC).", "single points in four functionals, with PBE0's charges and bond orders, in the DFT code (5 atoms): 52 s on 4 vCPUs (AMD EPYC).", "CCSD(T) in a triple-zeta basis, and MP2 in a quadruple-zeta one, in the DFT code (10 atoms): 216 s on 16 vCPUs (AMD EPYC).", "CCSD(T) in a triple-zeta basis, and MP2 in a quadruple-zeta one, in the DFT code (5 atoms): 22 s on 8 vCPUs (AMD EPYC)."]}